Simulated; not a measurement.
{"formula": "RuPd2Pt8", "space_group": "C2/m", "property": "magnetic ground state among collinear orders", "method": {"name": "r²SCAN", "program": "dft", "known_error": "On metals with no moment on V to Ni or in an f shell in our tests, it told rightly whether a magnet has a net moment or is an antiferromagnet in 4 of 7, gave moments to 7 of 18 that have no magnetic order, and made weak magnets' moments several times too large. Its competing phases and elements may have used any of our builds. Put on one zero, their energies agreed within 0.13 meV per atom in nine of ten, but about one magnetic run in fifty ended in another state."}, "notes": ["The moments are spins alone, and a site's is that within a sphere whose radius is about 0.4 of its atom's shortest bond.", "A label such as Pt1 counts that element's sites, in the structure's order.", "The values with spin–orbit coupling rest on a further run, with no atom moved and the spins started along c. All the others leave it out.", "The polarisation is averaged over about 0.1 eV.", "The magnetic orders were compared without spin–orbit coupling, which is strong on Ru, and can change which is lowest.", "r²SCAN can give a metal moments that are too large, or that the real one lacks, and can choose the wrong order."], "caution": "Some of these results are doubtful; see the notes after them.", "values": {"magnetic_order": "ferromagnetic", "kind_of_order_is_decided_in_this_method": true, "net_moment_μB_per_formula_unit": 5.07, "magnetisation_T": 0.35, "site_moments_μB": {"Ru": 1.82, "Pd": 0.28, "Pt1": 0.29, "Pt2": 0.34, "Pt3": 0.38, "Pt4": 0.38}, "spin_polarisation_at_fermi_level_percent": 2, "with_spin_orbit": {"sizes_of_spin_moments_μB": {"Ru": 1.57, "Pd": 0.19, "Pt": 0.24}, "net_spin_moment_μB_per_formula_unit": 3.81}, "without_it_on_the_same_k_points": {"sizes_of_spin_moments_μB": {"Ru": 1.79, "Pd": 0.26, "Pt": 0.33}, "net_spin_moment_μB_per_formula_unit": 4.91}, "list_of_orders": [{"order": "parallel spins", "energy_meV_per_magnetic_atom": 0}, {"order": "spins opposed in none of the Ru–Ru pairs at 3.92 Å, all at 6.22 Å and half at 7.35 Å", "energy_meV_per_magnetic_atom": 3.5}, {"order": "spins opposed in none of the Ru–Ru pairs at 3.92 Å, all at 6.22 Å and all at 7.35 Å", "energy_meV_per_magnetic_atom": 9.1}, {"order": "spins opposed in none of the Ru–Ru pairs at 3.92 Å, half at 6.22 Å and 3/4 at 7.35 Å", "energy_meV_per_magnetic_atom": 10.3}, {"order": "spins opposed in all of the Ru–Ru pairs at 3.92 Å, none at 6.22 Å and 3/4 at 7.35 Å", "energy_meV_per_magnetic_atom": 53}]}, "structure": {"cell": {"a": 14.176, "b": 3.919, "c": 6.217, "beta": 105.24}, "sites": [["Ru", "2a", 0, 0, 0], ["Pd", "4i", 0.2746, 0, 0.3668], ["Pt", "4i", 0.0899, 0, 0.4451], ["Pt", "4i", 0.1807, 0, 0.9099], ["Pt", "4i", 0.3657, 0, 0.824], ["Pt", "4i", 0.4549, 0, 0.2713]], "relaxed_in": "r²SCAN", "starting_structure": "a calculated one from the Alexandria database"}, "ground_state": {"method": "r²SCAN", "program": "dft", "energy_above_hull_meV_per_atom": 11}, "notes_on_the_results": {"notes": ["By their coarse meshes of k-points, the list's energies can be several meV off.", "This is the lowest state found from nine collinear starts. The list's distances and energies, per Ru, are from rougher runs with fewer k-points, on the structure relaxed from parallel spins. With the two compared states relaxed and with the full k-points, the best other state lies 5.7 meV per Ru higher. The list leaves out further states, from +15.7 up."]}}